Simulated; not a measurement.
{"formula": "BaCaMgF6", "space_group": "P-31c", "property": "surface energy and band edges", "of": {"face": "(1 0 -1 1)", "terminations": ["F, with BaF (out of BaF2) at 0.51 Å and Mg at 0.88 Å beneath it as cut", "F (out of BaF2), with Mg at 0.38 Å and F at 0.92 Å beneath it as cut"]}, "method": {"name": "r²SCAN on a slab, with HSE06 for the band edges that are marked so", "program": "dft", "known_error": "In our tests on ten faces, ionisation energies were on average 0.4 eV off in HSE06 and 0.8 in r²SCAN, and up to 1.1 and 1.7 too low (MgO), and seven faces' affinities 0.3 and 0.4 eV off on average, and up to 0.9 and 1.2; the surface energy is untested."}, "notes": ["The band edges are the crystal's own, and leave out the face's states in the gap, which either side may hold.", "The cut isn't flat, but goes round some atoms.", "The cut breaks 5.9 Ba–F (2.62 Å), 4.5 Mg–F (2.00 Å) and 1.5 Ca–F (2.24 Å) bonds per nm², for the two new faces together.", "The slab's two sides differ, so its energy and stress are their means, and any pair of numbers is in the order of the terminations.", "The slab is bare and stoichiometric. A learned potential (PET-OMat) chose its cut and starting positions, from which r²SCAN relaxed it, with its middle held. A reconstruction may have been missed.", "The remaining notes are on the crystal's structure and ground state.", "The gap of a halide in r²SCAN is typically 25 to 35% too narrow, by our tests."], "caution": "Some of these results are doubtful; see the notes after them.", "structure": {"cell": {"a": 5.649, "c": 10.852}, "sites": [["Ba", "2b", 0, 0, 0], ["Ca", "2c", "1/3", "2/3", 0.25], ["Mg", "2d", "2/3", "1/3", 0.25], ["F", "12i", 0.0322, 0.3843, 0.6464]], "relaxed_in": "r²SCAN", "starting_structure": "a calculated one from the Alexandria database", "slab": {"atoms": 90, "thickness_A": 22.3, "surface_cell": {"a": 5.65, "b": 12.23, "gamma": 76.7}}}, "values": {"mean_surface_energy_J_per_m2": 0.6, "ionisation_energy_eV": [8.31, 8.88], "electron_affinity_eV": [0.78, 1.35], "ionisation_energy_hse06_eV": [9.36, 9.94], "electron_affinity_hse06_eV": [0.49, 1.07], "filled_surface_states_above_valence_top_eV": 0.51, "empty_surface_states_below_conduction_bottom_eV": 0.18, "mean_tensile_surface_stress_averaged_over_directions_N_per_m": 0.1, "outer_atoms_move_out_from_slab_middle_A": [{"F": -0.39}, {"F": 0.08}]}, "ground_state": {"method": "r²SCAN", "program": "dft", "energy_above_hull_meV_per_atom": 76, "magnetic_order": "none"}, "notes_on_the_results": {"notes": ["The lowest of the face's empty states lies only 0.95 eV under the lower of the two vacuum levels. If it's on that side, it may reach well outside the face.", "The gap is wider than any in our tests, so the band edges may be off by more than in those.", "Another cut of this face gives 0.67 J/m², as the mean of its two sides."]}, "run_times": {"this_property": ["The learned potential PET-OMat, first guess at the structure, which DFT may not use (18 atoms): 9 s on 4 vCPUs (AMD EPYC).", "The learned potential PET-OMat, screening and relaxations of candidate slabs, 3 runs (at most 128 atoms): from 4.2 min (1 face) to 12 min (13 faces) on 16 vCPUs (AMD EPYC), summing to 21 min.", "r²SCAN relaxation in a fixed cell, 10 runs (6 k-points, cell with vacuum): from 30 s (54 atoms, 6 steps) to 1.9 min (90 atoms, 7 steps) on 16 vCPUs, summing to 11 min.", "r²SCAN single point, 17 runs (cell with vacuum): from 8 s (54 atoms, 6 k-points) to 2.9 min (90 atoms, 8 k-points) on 16 vCPUs, summing to 14 min.", "r²SCAN single point, 3 runs (18 atoms): from 23 s (40 k-points) to 30 s (56 k-points) on 4 vCPUs (Intel Xeon), summing to 76 s.", "r²SCAN single point with band energies, 5 runs (90 atoms, 8 k-points, bands at 22 k-points, cell with vacuum): 92 s to 6.2 min each on 16 vCPUs, summing to 17 min.", "r²SCAN single point with band energies (18 atoms, 32 k-points, bands at 1 k-point): 11 s on 4 vCPUs (Intel Xeon).", "HSE06 single point (18 atoms, 32 k-points): 19 s on 16 vCPUs (AMD EPYC).", "HSE06 single point, 5 runs (54 atoms, cell with vacuum): from 88 s (6 k-points) to 2.6 min (3 k-points) on 16 vCPUs (Intel Xeon), summing to 11 min.", "Together these used 20 vCPU-hours.", "These runs were for 5 cuts of its faces together."]}}